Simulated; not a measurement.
{"material": "SrHf₀.₅Ge₀.₅O₃/BaTiO₃ on SrTiO₃(001)", "family": "junctions of perovskite oxides", "design": {"substrate": "SrTiO3", "face": "001", "first": "SrHf0.5Ge0.5O3", "second": "BaTiO3"}, "junction": "SrHf₀.₅Ge₀.₅O₃/BaTiO₃ on SrTiO₃(001)", "structure": "perovskite", "substrate": "SrTiO₃", "face": "(001)", "method": {"program": "dft", "version": "0.2.0 for most permittivities and relaxations of superlattices", "settings": "PAW at 520 eV. Each layer is relaxed in r²SCAN as a strained bulk crystal. Its band edges are those of a dielectric-dependent hybrid, which is PBE0 with its share of exact exchange set once to the inverse of the layer's electronic permittivity in r²SCAN. r²SCAN adds the shifts from a finer k-mesh and from spin–orbit coupling. The potentials at the atoms of an r²SCAN superlattice line up the two layers, whose middles are held while the interfaces relax, and the barriers are the mean of its two interfaces'."}, "check_against_measurements": {"summary": "The barrier for holes was compared with five measured junctions (Schafranek et al., 2011; Treske et al., 2015; Baniecki et al., 2017; Kim et al., 2019; Hoffmann et al., 2026), which are too few for a verdict. Two of the five are photoemission values that their authors think 0.3 and 0.4 eV too small, and two more junctions were left out since laboratories disagree. Its mean error was 0.58 eV in a value, more than the measured values' mean size of 0.34 eV, and 0.43 eV in a change between two junctions, which beats predicting no change (0.73 eV) only through one of the five. Two barriers calculated as 1.1 eV were measured as 0.16 and 0.30 eV, and one calculated as −0.54 eV as 0.15 eV. HSE06, which hadn't been chosen beforehand, did better on the same five, with 0.37 eV in a value and 0.16 eV in a change. The barrier for electrons did worse than predicting no change, with a mean error of 1.2 eV on six junctions, whose values were derived from valence offsets and gaps, or from tunnelling fits that their authors call underestimates (Kim et al., 2017 and 2019; Cho et al., 2021). Alloys and the gaps are unchecked.", "properties": {"barrier for holes": {"bar": "missed, with too few cases, an error in a change of 0.43 eV, against a bar of 0.35 and 0.73 for predicting no change, and an error in a value of 0.58 eV, against a bar of 0.17", "least_change_taken_as_resolved": "0.75 eV"}}, "failed": {"barrier for electrons": "an error in a change of 0.83 eV, against a bar of 0.13 and 0.27 for predicting no change"}}, "warnings": "An alloy is one small ordered cell, the interfaces are undoped, and the atoms don't vibrate. Whether a layer could be grown, or would relax its strain, separate or take another structure, is untested. Each bulk layer keeps a centre of inversion, so a ferroelectric is calculated unpolarised. The superlattice's free planes can polarise. In five junctions with a titanate, barring their moves in the plane changed the r²SCAN line-up by up to 0.05 eV. Relaxed in the DFT code's r²SCAN, eleven alloys' lattice constants lay from 0.1% below to 0.8% above the interpolated ones, so an alloy's strains can be out by that much. Two B cations in equal amounts are in rock-salt order, whose gap may be far from a random alloy's. The layers share an AO plane at one interface and a BO₂ plane at the other, and the barriers are the mean of the two. Those planes leave no charge even where the cations' valences differ, so any electron gas is left out.", "definitions": "The barrier for electrons is the second layer's conduction edge less the first's, and that for holes is the first's valence edge less the second's. Of the four methods, the last is the result, and the only one that the check against measurements speaks of. The substrate only sets the lattice in the plane. Strain is positive under tension, against a lattice that in an alloy is interpolated linearly between calculated ones.", "barriers_from_the_first_layer_into_the_second_eV": {"r²SCAN": {"electrons": -2.97, "holes": -0.167}, "HSE06": {"electrons": -3.006, "holes": -0.214}, "dielectric-dependent hybrid": {"electrons": -3.28, "holes": -0.697}, "that hybrid with spin–orbit coupling": {"electrons": -3.28, "holes": -0.693}}, "calculated_alignment": "straddling (type I)", "layers": [{"material": "SrHf₀.₅Ge₀.₅O₃", "is_an_ordered_model_of_an_alloy": true, "strains_along_the_cell_vectors_in_the_plane_percent": [-0.99, -0.99], "principal_strains_in_the_plane_percent": [-0.99, -0.99], "strain_along_the_growth_percent": 1.03, "mean_bonds_A": {"Hf–O": 2.055, "Ge–O": 1.893}, "mean_B_O_B_angles_degrees": {"in the plane": 167.2, "across the plane": 179.9}, "electronic_permittivity_r2scan": 4.01, "share_of_exact_exchange": 0.249, "orbitals_of_the_edges_r2scan": {"valence": {"O 2p": 0.997}, "conduction": {"O 2s": 0.166, "O 2p": 0.129, "Hf 6s": 0.02, "Hf 5d": 0.351, "Ge 4s": 0.331}}, "gap_eV": {"r²SCAN": 5.294, "HSE06": 6.442, "dielectric-dependent hybrid": 7.191, "that hybrid with spin–orbit coupling": 7.176}, "structure_before_relaxing_A": {"symbols": ["O", "O", "O", "O", "O", "O", "O", "O", "O", "O", "O", "O", "Hf", "Ge", "Ge", "Hf", "Sr", "Sr", "Sr", "Sr"], "cell": [[5.524, 0.0, 0.0], [0.0, 5.524, 0.0], [0.0, 0.0, 7.937041]], "positions": [[1.2429, 1.5191, -0.198423], [4.0049, 1.2429, 0.198423], [1.5191, 4.2811, -0.198423], [4.2811, 4.0049, 0.198423], [0.276204, 0.0, 1.98426], [2.485796, 2.762, 1.98426], [1.5191, 1.2429, 4.166944], [4.2811, 1.5191, 3.770097], [1.2429, 4.0049, 4.166944], [4.0049, 4.2811, 3.770097], [-0.276204, 0.0, 5.952781], [3.038204, 2.762, 5.952781], [0.0, 0.0, 0.0], [2.762, 2.762, 0.0], [0.0, 0.0, 3.96852], [2.762, 2.762, 3.96852], [2.762, 0.0, 1.98426], [0.0, 2.762, 1.98426], [2.762, 0.0, 5.952781], [0.0, 2.762, 5.952781]]}, "structure_after_relaxing_A": {"symbols": ["O", "O", "O", "O", "O", "O", "O", "O", "O", "O", "O", "O", "Hf", "Ge", "Ge", "Hf", "Sr", "Sr", "Sr", "Sr"], "cell": [[5.524, 0.0, 0.0], [0.0, 5.524, 0.0], [0.000197, -0.000189, 7.971492]], "positions": [[1.286581, 1.594539, 7.970891], [3.929297, 1.286371, 0.00076], [1.5949, 4.23744, 7.970732], [4.237616, 3.929272, 0.000601], [0.001017, -0.000215, 2.068416], [2.761081, 2.76212, 1.91733], [1.475714, 1.167177, 3.986347], [4.356801, 1.475535, 3.984986], [1.167395, 4.048276, 3.986505], [4.048482, 4.356633, 3.985145], [5.52318, 2.5e-05, 5.903076], [2.763115, 2.761691, 6.054161], [0.0, 0.0, 0.0], [2.762, 2.762, -0.0], [9.8e-05, -9.5e-05, 3.985746], [2.762098, 2.761905, 3.985746], [2.761937, -0.000111, 1.99288], [0.000161, 2.762017, 1.992866], [2.762259, -7.8e-05, 5.978612], [3.6e-05, 2.761794, 5.978626]]}}, {"material": "BaTiO₃", "is_an_ordered_model_of_an_alloy": false, "strains_along_the_cell_vectors_in_the_plane_percent": [-2.21, -2.21], "principal_strains_in_the_plane_percent": [-2.21, -2.21], "strain_along_the_growth_percent": 1.7, "mean_bonds_A": {"Ti–O": 1.979}, "mean_B_O_B_angles_degrees": {"in the plane": 180.0, "across the plane": 180.0}, "electronic_permittivity_r2scan": 6.0, "share_of_exact_exchange": 0.167, "orbitals_of_the_edges_r2scan": {"valence": {"O 2p": 1.0}, "conduction": {"Ti 3d": 1.0}}, "gap_eV": {"r²SCAN": 2.156, "HSE06": 3.223, "dielectric-dependent hybrid": 3.214, "that hybrid with spin–orbit coupling": 3.203}, "structure_before_relaxing_A": {"symbols": ["O", "O", "O", "O", "O", "O", "O", "O", "O", "O", "O", "O", "Ti", "Ti", "Ti", "Ti", "Ba", "Ba", "Ba", "Ba"], "cell": [[5.524, 0.0, 0.0], [0.0, 5.524, 0.0], [0.0, 0.0, 8.095968]], "positions": [[1.2429, 1.5191, -0.202422], [4.0049, 1.2429, 0.202422], [1.5191, 4.2811, -0.202422], [4.2811, 4.0049, 0.202422], [0.276169, 0.0, 2.023992], [2.485831, 2.762, 2.023992], [1.2429, 1.5191, 4.250406], [4.0049, 1.2429, 3.845562], [1.5191, 4.2811, 4.250406], [4.2811, 4.0049, 3.845562], [-0.276169, 0.0, 6.071976], [3.038169, 2.762, 6.071976], [0.0, 0.0, 0.0], [2.762, 2.762, 0.0], [0.0, 0.0, 4.047984], [2.762, 2.762, 4.047984], [2.762, 0.0, 2.023992], [0.0, 2.762, 2.023992], [2.762, 0.0, 6.071976], [0.0, 2.762, 6.071976]]}, "structure_after_relaxing_A": {"symbols": ["O", "O", "O", "O", "O", "O", "O", "O", "O", "O", "O", "O", "Ti", "Ti", "Ti", "Ti", "Ba", "Ba", "Ba", "Ba"], "cell": [[5.524, 0.0, 0.0], [0.0, 5.524, 0.0], [0.0, 0.0, 8.123792]], "positions": [[1.380992, 1.381013, 8.123798], [4.142992, 1.380987, -5e-06], [1.381008, 4.143013, 8.123798], [4.143008, 4.142987, -5e-06], [5e-06, 1.4e-05, 2.030948], [2.761995, 2.762014, 2.030948], [1.380992, 1.381013, 4.061891], [4.142992, 1.380987, 4.061901], [1.381008, 4.143013, 4.061891], [4.143008, 4.142987, 4.061901], [5.523995, -1.4e-05, 6.092844], [2.762005, 2.761986, 6.092844], [0.0, 0.0, 0.0], [2.762, 2.762, 0.0], [0.0, 0.0, 4.061896], [2.762, 2.762, 4.061896], [2.76201, 2.3e-05, 2.030948], [-1e-05, 2.762023, 2.030948], [2.76199, -2.3e-05, 6.092844], [1e-05, 2.761977, 6.092844]]}}], "superlattice": {"thicknesses_A": {"BaTiO₃": 22.3, "SrHf₀.₅Ge₀.₅O₃": 25.9}, "atoms_held": [1, 3, 6, 8, 11, 14, 17, 20, 23, 26, 29, 31, 34, 36, 39, 42, 45, 48, 51, 53, 56, 59, 63, 66, 70, 73, 76, 79, 82, 85, 89, 92, 95, 98, 102, 105, 108, 111, 115, 118], "structure_before_relaxing_A": {"symbols": ["O", "O", "O", "O", "O", "O", "O", "O", "O", "O", "O", "O", "O", "O", "O", "O", "O", "O", "O", "O", "O", "O", "O", "O", "O", "O", "O", "O", "O", "O", "O", "O", "O", "Ti", "Ti", "Ti", "Ti", "Ti", "Ti", "Ti", "Ti", "Ti", "Ti", "Ti", "Ba", "Ba", "Ba", "Ba", "Ba", "Ba", "Ba", "Ba", "Ba", "Ba", "Ba", "O", "O", "O", "O", "O", "O", "O", "O", "O", "O", "O", "O", "O", "O", "O", "O", "O", "O", "O", "O", "O", "O", "O", "O", "O", "O", "O", "O", "O", "O", "O", "O", "O", "O", "O", "O", "O", "O", "O", "Hf", "Hf", "Hf", "Ge", "Ge", "Ge", "Ge", "Ge", "Ge", "Ge", "Hf", "Hf", "Hf", "Sr", "Sr", "Sr", "Sr", "Sr", "Sr", "Sr", "Sr", "Sr", "Sr", "Sr", "Sr", "Sr"], "cell": [[5.524, 0.0, 0.0], [0.0, 5.524, 0.0], [0.00064, -0.000614, 48.247777]], "positions": [[1.380992, 1.381013, 6e-06], [1.380992, 1.381013, 8.123798], [1.380992, 1.381013, 16.24759], [4.142992, 1.380987, 8.123787], [4.142992, 1.380987, 16.247579], [1.381008, 4.143013, 6e-06], [1.381008, 4.143013, 8.123798], [1.381008, 4.143013, 16.24759], [4.143008, 4.142987, 8.123787], [4.143008, 4.142987, 16.247579], [5.524005, 1.4e-05, 2.030948], [5.524005, 1.4e-05, 10.15474], [5.524005, 1.4e-05, 18.278532], [2.761995, 2.762014, 2.030948], [2.761995, 2.762014, 10.15474], [2.761995, 2.762014, 18.278532], [1.380992, 1.381013, 4.061891], [1.380992, 1.381013, 12.185683], [1.380992, 1.381013, 20.309475], [4.142992, 1.380987, 4.061901], [4.142992, 1.380987, 12.185693], [4.142992, 1.380987, 20.309485], [1.381008, 4.143013, 4.061891], [1.381008, 4.143013, 12.185683], [1.381008, 4.143013, 20.309475], [4.143008, 4.142987, 4.061901], [4.143008, 4.142987, 12.185693], [4.143008, 4.142987, 20.309485], [5.523995, -1.4e-05, 6.092844], [5.523995, -1.4e-05, 14.216636], [2.762005, 2.761986, 6.092844], [2.762005, 2.761986, 14.216636], [2.762005, 2.761986, 22.340428], [0.0, 0.0, -0.0], [5.524, 0.0, 8.123792], [5.524, 0.0, 16.247584], [2.762, 2.762, 8.123792], [2.762, 2.762, 16.247584], [5.524, 0.0, 4.061896], [5.524, 0.0, 12.185688], [5.524, 0.0, 20.30948], [2.762, 2.762, 4.061896], [2.762, 2.762, 12.185688], [2.762, 2.762, 20.30948], [2.76201, 2.3e-05, 2.030948], [2.76201, 2.3e-05, 10.15474], [2.76201, 2.3e-05, 18.278532], [5.52399, 2.762023, 2.030948], [5.52399, 2.762023, 10.15474], [5.52399, 2.762023, 18.278532], [2.76199, -2.3e-05, 6.092844], [2.76199, -2.3e-05, 14.216636], [5.52401, 2.761977, 6.092844], [5.52401, 2.761977, 14.216636], [5.52401, 2.761977, 22.340428], [1.286434, 1.594681, 24.3327], [1.28663, 1.594492, 32.304192], [1.286827, 1.594303, 40.275684], [3.929347, 1.286324, 24.334061], [3.929544, 1.286135, 32.305553], [3.929741, 1.285946, 40.277045], [3.929297, 1.286371, 0.00076], [1.594752, 4.237582, 24.332541], [1.594949, 4.237393, 32.304033], [1.595146, 4.237204, 40.275525], [4.237665, 3.929225, 24.333902], [4.237862, 3.929036, 32.305394], [4.238059, 3.928847, 40.276886], [4.237616, 3.929272, 0.000601], [0.001067, -0.000262, 26.401717], [0.001264, 5.523549, 34.373209], [0.001461, 5.52336, 42.344701], [2.76113, 2.762073, 26.250631], [2.761327, 2.761884, 34.222123], [2.761524, 2.761695, 42.193615], [1.475764, 1.16713, 28.319648], [1.475961, 1.166941, 36.29114], [1.476158, 1.166752, 44.262632], [4.35685, 1.475488, 28.318287], [4.357048, 1.475299, 36.289779], [4.357244, 1.47511, 44.261271], [1.167444, 4.048229, 28.319806], [1.167641, 4.04804, 36.291298], [1.167838, 4.047851, 44.26279], [4.048531, 4.356586, 28.318446], [4.048728, 4.356397, 36.289938], [4.048925, 4.356208, 44.26143], [5.523032, 0.000167, 22.264885], [5.52323, -2.2e-05, 30.236377], [5.523426, -0.000211, 38.207869], [5.523624, -0.0004, 46.179361], [2.763165, 2.761644, 30.387462], [2.763362, 2.761455, 38.358954], [2.763559, 2.761266, 46.330446], [5.52405, -4.7e-05, 24.333301], [5.524246, -0.000236, 32.304793], [5.524444, -0.000425, 40.276285], [2.76205, 2.761953, 24.333301], [2.762247, 2.761764, 32.304793], [2.762444, 2.761575, 40.276285], [2.762, 2.762, 0.0], [5.524148, -0.000142, 28.319047], [5.524345, -0.000331, 36.290539], [5.524542, -0.00052, 44.262031], [2.762147, 2.761858, 28.319047], [2.762344, 2.761669, 36.290539], [2.762541, 2.76148, 44.262031], [2.761986, -0.000158, 26.326181], [2.762184, -0.000347, 34.297673], [2.76238, -0.000536, 42.269165], [5.524211, 2.76197, 26.326167], [5.524408, 2.761781, 34.297659], [0.000605, 2.761592, 42.269151], [2.762112, 6.4e-05, 22.340421], [2.762308, -0.000125, 30.311913], [2.762506, -0.000314, 38.283405], [2.762702, -0.000503, 46.254897], [5.524086, 2.761747, 30.311927], [5.524282, 2.761558, 38.283419], [5.52448, 2.761369, 46.254911]]}, "structure_after_relaxing_A": {"symbols": ["O", "O", "O", "O", "O", "O", "O", "O", "O", "O", "O", "O", "O", "O", "O", "O", "O", "O", "O", "O", "O", "O", "O", "O", "O", "O", "O", "O", "O", "O", "O", "O", "O", "Ti", "Ti", "Ti", "Ti", "Ti", "Ti", "Ti", "Ti", "Ti", "Ti", "Ti", "Ba", "Ba", "Ba", "Ba", "Ba", "Ba", "Ba", "Ba", "Ba", "Ba", "Ba", "O", "O", "O", "O", "O", "O", "O", "O", "O", "O", "O", "O", "O", "O", "O", "O", "O", "O", "O", "O", "O", "O", "O", "O", "O", "O", "O", "O", "O", "O", "O", "O", "O", "O", "O", "O", "O", "O", "O", "Hf", "Hf", "Hf", "Ge", "Ge", "Ge", "Ge", "Ge", "Ge", "Ge", "Hf", "Hf", "Hf", "Sr", "Sr", "Sr", "Sr", "Sr", "Sr", "Sr", "Sr", "Sr", "Sr", "Sr", "Sr", "Sr"], "cell": [[5.524, 0.0, 0.0], [0.0, 5.524, 0.0], [0.00064, -0.000614, 48.247777]], "positions": [[1.384143, 1.400109, -0.062281], [1.380992, 1.381013, 8.123798], [1.375063, 1.376819, 16.249201], [4.142992, 1.380987, 8.123787], [4.147923, 1.376132, 16.248926], [1.399832, 4.139472, -0.062087], [1.381008, 4.143013, 8.123798], [1.37567, 4.147444, 16.248896], [4.143008, 4.142987, 8.123787], [4.148596, 4.146914, 16.249004], [5.52337, -4.2e-05, 2.039099], [5.524005, 1.4e-05, 10.15474], [5.523672, -0.000587, 18.306791], [2.761615, 2.762417, 1.903168], [2.761995, 2.762014, 10.15474], [2.761764, 2.76193, 18.246281], [1.384643, 1.384651, 4.03234], [1.380992, 1.381013, 12.185683], [1.401587, 1.368995, 20.32759], [4.138426, 1.385619, 4.032608], [4.142992, 1.380987, 12.185693], [4.131493, 1.378848, 20.325593], [1.384149, 4.13851, 4.032564], [1.381008, 4.143013, 12.185683], [1.391271, 4.143908, 20.325754], [4.13756, 4.13894, 4.03287], [4.143008, 4.142987, 12.185693], [4.121422, 4.154567, 20.32752], [5.523979, -1.3e-05, 6.11563], [5.523995, -1.4e-05, 14.216636], [2.761792, 2.762013, 6.044251], [2.762005, 2.761986, 14.216636], [2.760177, 2.761186, 22.328547], [0.000495, 0.000918, -0.098512], [5.524, -0.0, 8.123792], [5.523857, -0.000227, 16.211943], [2.762, 2.762, 8.123792], [2.76191, 2.761855, 16.28347], [5.525142, 0.000803, 3.980698], [5.524, 0.0, 12.185688], [5.523339, -0.000648, 20.270288], [2.763157, 2.762932, 4.08534], [2.762, 2.762, 12.185688], [2.761387, 2.761642, 20.378014], [2.76211, 0.000989, 1.984699], [2.76201, 2.3e-05, 10.15474], [2.761589, -0.000198, 18.277308], [5.524081, 2.762852, 1.984709], [5.52399, 2.762023, 10.15474], [5.523674, 2.761558, 18.27664], [2.762066, 0.000181, 6.076672], [2.76199, -2.3e-05, 14.216636], [5.524026, 2.762018, 6.076679], [5.52401, 2.761977, 14.216636], [5.522867, 2.761212, 22.296214], [1.382788, 1.503811, 24.361123], [1.28663, 1.594492, 32.304192], [1.281748, 1.599938, 40.286189], [3.996895, 1.362021, 24.331414], [3.929544, 1.286135, 32.305553], [3.923712, 1.281391, 40.286771], [4.123468, 1.384723, -0.063125], [1.525704, 4.160834, 24.331697], [1.594949, 4.237393, 32.304033], [1.60029, 4.241979, 40.286402], [4.139733, 4.019234, 24.361261], [4.237862, 3.929036, 32.305394], [4.242351, 3.923352, 40.28697], [4.138545, 4.123723, -0.062918], [0.000549, -5.8e-05, 26.409091], [0.001264, 5.523549, 34.373209], [-0.001169, 5.523722, 42.358108], [2.762542, 2.761068, 26.260768], [2.761327, 2.761884, 34.222123], [2.761321, 2.761548, 42.216311], [1.477205, 1.165363, 28.322241], [1.475961, 1.166941, 36.29114], [1.462167, 1.174735, 44.291582], [4.359652, 1.477704, 28.321605], [4.357048, 1.475299, 36.289779], [4.348776, 1.462275, 44.292754], [1.164857, 4.045319, 28.321939], [1.167641, 4.04804, 36.291298], [1.174194, 4.061005, 44.290753], [4.047391, 4.357732, 28.321435], [4.048728, 4.356397, 36.289938], [4.060897, 4.349294, 44.29201], [5.522527, -0.001054, 22.26946], [5.523883, -4.3e-05, 30.238143], [5.523426, -0.000211, 38.207869], [5.524922, -0.00172, 46.241997], [2.763113, 2.761636, 30.390425], [2.763362, 2.761455, 38.358954], [2.760663, 2.761212, 46.356864], [5.523323, -0.000452, 24.343131], [5.524246, -0.000236, 32.304793], [5.523837, -0.000248, 40.284422], [2.761248, 2.761409, 24.347694], [2.762247, 2.761764, 32.304793], [2.762138, 2.761668, 40.286759], [2.762146, 2.763236, 0.004795], [5.524386, -0.000346, 28.323796], [5.524345, -0.000331, 36.290539], [5.524115, 0.00022, 44.278833], [2.762418, 2.76147, 28.323977], [2.762344, 2.761669, 36.290539], [2.762173, 2.762672, 44.29096], [2.761853, -0.000561, 26.314101], [2.762184, -0.000347, 34.297673], [2.762025, 0.000253, 42.293852], [5.52406, 2.761338, 26.333234], [5.524408, 2.761781, 34.297659], [0.000316, 2.761981, 42.293826], [2.760513, -0.000603, 22.26801], [2.762438, -0.000281, 30.313444], [2.762506, -0.000314, 38.283405], [2.762979, 0.001689, 46.325408], [5.524473, 2.761739, 30.315034], [5.524282, 2.761558, 38.283419], [5.524882, 2.762698, 46.325376]]}}, "run_times": ["r²SCAN relaxation of a strained layer in the DFT code, 4 runs (20 atoms): 35 to 83 s each on 16 vCPUs (Intel Xeon).", "r²SCAN bands and permittivity of a strained layer in the DFT code, 2 runs (20 atoms): 29 to 181 s each on 16 vCPUs (AMD EPYC, Intel Xeon).", "r²SCAN, HSE06, dielectric-dependent hybrid and spin–orbit levels of a strained layer in the DFT code, 2 runs (20 atoms): 61 to 364 s each on 16 vCPUs (AMD EPYC, Intel Xeon).", "r²SCAN relaxation of the superlattice (120 atoms): 170 s on 16 vCPUs (AMD EPYC)."]}